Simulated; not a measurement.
{"material": "Mo(110) on CaF₂(110) (fluorite structure)", "family": "metal films on oxides and halides", "design": {"metal": "Mo(110)", "substrate": "CaF2(110)"}, "interface": "Mo(110) on CaF₂(110) (fluorite structure)", "metal_structure": "bcc", "model": "A clean film on a clean face, at 0 K. It is strained to a common cell with at least six of its atoms to a layer, and never to a smaller one or a multiple of that, even where the two lattices match, so it usually meets the face at many different sites. The work of adhesion is the work to part them, or twice the metal's surface energy if that is less. The contact angle follows from it by the Young–Dupré equation.", "method": "r²SCAN+rVV10 with PAW at 450 eV, in the DFT code. The learned potential PET-MAD searched for the face's reconstruction and the film's placing, and DFT relaxed the lowest that it found, with the ceramic's lower half held and the film's outer layers rigid. There is no dipole correction. Each material's crystal and surface energy, and an insulator's band edges, were calculated once beforehand, and aren't among this design's timed runs.", "check_against_measurements": {"summary": "The work of adhesion was compared with published wetting, mostly read at second hand (Harding 1970, Ogino 1973, Li 1992, Gladkikh 2015, and others). Nearly all is of liquid drops, whose works were divided by 0.78, the median ratio of the liquids' measured tensions to the calculated surface energies. On 46 pairs, changes were 0.73 J/m² off, against 0.84 for predicting none, but changes of substrate alone were no better than predicting none, and Fe, Co and Ni on silica came out about 1 J/m² too low. So the least change is supported only for a change of metal. A single contact angle, fitted to all pairs, does better, at 0.60. Pairs that reacted in the laboratory were left out, though some are allowed here, such as Ti on MgO. The angle was not scored, and the height and the barrier are unchecked. Three pairs that were found later, on Y₂O₃ and BaTiO₃, were missed by 0.4 to 0.6 J/m², and leave those figures nearly as they are. Only 16 of the listed crystals were compared, so the rest are unchecked, as are films of Sb, Bi and compounds.", "properties": {"work of adhesion": {"bar": "missed, with an error in a change of 0.73 J/m² where at most 0.45 was allowed, and 73% of signs right where 80% were needed", "least_change_taken_as_resolved": "0.8 J/m²"}}, "failed": {"a work of adhesion's change between two substrates": "an error in a change of 0.68 J/m², against a bar of 0.45 and 0.60 for predicting no change"}}, "work_of_adhesion_J_per_m2": 0.68, "work_to_part_J_per_m2": 0.68, "work_to_part_before_sides_relax_J_per_m2": 1.21, "work_to_part_by_PET_MAD_J_per_m2": 0.4, "given_back_as_sides_relax_J_per_m2": {"film": 0.17, "ceramic": 0.36}, "contact_angle_degrees": 143, "metal_surface_energy_J_per_m2": 3.37, "ceramic_surface_energy_mean_of_both_faces_J_per_m2": 0.86, "first_layer_above_highest_ceramic_atom_angstrom": 2.35, "first_layer_to_nearest_ceramic_atom": {"Mo–F": {"least_angstrom": 2.14, "mean_angstrom": 3.04, "film_atoms": 6, "film_atoms_near_the_least": 2, "near_means_within_angstrom": 0.35}, "Mo–Ca": {"least_angstrom": 3.07, "mean_angstrom": 3.45, "film_atoms": 6, "film_atoms_near_the_least": 2, "near_means_within_angstrom": 0.35}}, "in_the_top_angstrom_of_a_cell_of_the_bare_face": "2 F and 1 Ca", "area_angstrom2": 41.5, "film_principal_strains": [-0.0052, -0.0052], "angle_as_laid_between_film_shortest_in_plane_bond_and_face_shortest_repeat_degrees": 19.5, "k_mesh": [5, 3, 1], "electron_barrier_with_HSE06_edges_eV": 3.45, "ceramic_HSE06_gap_on_its_mesh_eV": 9.53, "barrier_range_over_the_middle_atoms_eV": 0.63, "barrier_definition": "The bulk's HSE06 conduction edge, lined up on the electrostatic potential at the slab's middle atoms, less the slab's r²SCAN+rVV10 Fermi level. The range is the span of those atoms' line-ups. That span is between single sites of a thin, relaxed slab, and isn't the mean's error. In 173 test designs the innermost atoms alone moved the mean by at most about 0.25 eV.", "bulk_HSE06_and_r2SCAN_edges_seconds_on_16_CPUs": 4, "structure_relaxed_by_PET_MAD": {"cell_angstrom": [[0.0, 5.416, 0.0], [-7.66, 0.0, 0.0], [0.0, 0.0, 28.194]], "elements": ["F", "F", "F", "F", "Ca", "Ca", "F", "F", "F", "F", "Ca", "Ca", "F", "F", "F", "F", "Ca", "Ca", "F", "F", "F", "F", "Ca", "Ca", "F", "F", "F", "F", "Ca", "Ca", "Mo", "Mo", "Mo", "Mo", "Mo", "Mo", "Mo", "Mo", "Mo", "Mo", "Mo", "Mo", "Mo", "Mo", "Mo", "Mo", "Mo", "Mo", "Mo", "Mo", "Mo", "Mo", "Mo", "Mo"], "positions_angstrom": [[-1.915, 4.127, 5.501], [-5.745, 4.127, 5.501], [-1.915, 1.294, 5.5], [-5.745, 1.294, 5.5], [-3.83, 0.002, 5.657], [-0.0, 0.002, 5.657], [-3.83, 1.362, 7.443], [-0.0, 1.362, 7.443], [-3.83, 4.058, 7.443], [-0.0, 4.058, 7.443], [-1.915, 2.71, 7.361], [-5.745, 2.71, 7.361], [-1.915, 4.062, 9.341], [-5.745, 4.062, 9.341], [-1.915, 1.354, 9.341], [-5.745, 1.354, 9.341], [-3.83, 0.0, 9.342], [0.0, 0.0, 9.342], [-3.987, 1.376, 11.318], [0.115, 1.366, 11.292], [-3.698, 4.065, 11.404], [-0.072, 4.053, 11.247], [-1.89, 2.617, 11.262], [-5.758, 2.783, 11.224], [-1.283, 3.576, 13.673], [-5.781, 4.125, 13.125], [-1.961, 0.944, 12.891], [-5.877, 1.386, 13.617], [-3.986, 0.066, 13.16], [0.018, -0.037, 13.089], [-3.548, 5.197, 16.241], [-3.557, 7.924, 16.12], [-6.104, 6.991, 15.816], [-8.635, 6.237, 16.132], [-6.168, 4.147, 16.049], [-8.744, 8.816, 15.76], [-2.272, 4.312, 18.223], [-2.262, 7.066, 18.226], [-4.869, 6.086, 18.195], [-7.401, 5.19, 18.151], [-4.884, 8.765, 18.205], [-7.399, 7.918, 18.217], [-3.57, 5.2, 20.471], [-3.57, 7.908, 20.471], [-6.123, 7.005, 20.471], [-8.676, 6.102, 20.471], [-6.123, 4.297, 20.471], [-8.676, 8.811, 20.471], [-2.293, 4.297, 22.694], [-2.293, 7.005, 22.694], [-4.846, 6.102, 22.694], [-7.399, 5.2, 22.694], [-4.846, 8.81, 22.694], [-7.399, 7.908, 22.694]]}, "structure_relaxed_by_DFT": {"cell_angstrom": [[0.0, 5.416, 0.0], [-7.66, 0.0, 0.0], [0.0, 0.0, 28.194]], "elements": ["F", "F", "F", "F", "Ca", "Ca", "F", "F", "F", "F", "Ca", "Ca", "F", "F", "F", "F", "Ca", "Ca", "F", "F", "F", "F", "Ca", "Ca", "F", "F", "F", "F", "Ca", "Ca", "Mo", "Mo", "Mo", "Mo", "Mo", "Mo", "Mo", "Mo", "Mo", "Mo", "Mo", "Mo", "Mo", "Mo", "Mo", "Mo", "Mo", "Mo", "Mo", "Mo", "Mo", "Mo", "Mo", "Mo"], "positions_angstrom": [[-1.915, 4.127, 5.501], [-5.745, 4.127, 5.501], [-1.915, 1.294, 5.5], [-5.745, 1.294, 5.5], [-3.83, 0.002, 5.657], [-0.0, 0.002, 5.657], [-3.83, 1.362, 7.443], [-0.0, 1.362, 7.443], [-3.83, 4.058, 7.443], [-0.0, 4.058, 7.443], [-1.915, 2.71, 7.361], [-5.745, 2.71, 7.361], [-1.915, 4.062, 9.341], [-5.745, 4.062, 9.341], [-1.915, 1.354, 9.341], [-5.745, 1.354, 9.341], [-3.83, 0.0, 9.342], [0.0, 0.0, 9.342], [-3.998, 1.413, 11.245], [0.106, 1.378, 11.236], [-3.729, 4.071, 11.357], [-0.063, 4.066, 11.195], [-1.887, 2.634, 11.288], [-5.779, 2.782, 11.27], [-1.116, 3.428, 13.586], [-5.801, 4.163, 13.096], [-1.992, 0.808, 12.674], [-5.892, 1.43, 13.481], [-4.032, 0.108, 13.085], [-0.005, -0.025, 13.042], [-3.5, 5.143, 16.082], [-3.509, 7.852, 16.012], [-6.046, 6.935, 15.797], [-8.642, 6.091, 16.048], [-6.067, 4.184, 15.95], [-8.671, 8.755, 15.724], [-2.239, 4.239, 18.15], [-2.227, 6.989, 18.125], [-4.809, 6.043, 18.131], [-7.35, 5.132, 18.076], [-4.818, 8.729, 18.103], [-7.348, 7.856, 18.112], [-3.523, 5.147, 20.357], [-3.523, 7.855, 20.357], [-6.077, 6.952, 20.357], [-8.63, 6.049, 20.357], [-6.077, 4.244, 20.357], [-8.63, 8.757, 20.357], [-2.247, 4.244, 22.58], [-2.247, 6.952, 22.58], [-4.8, 6.049, 22.58], [-7.353, 5.146, 22.58], [-4.8, 8.757, 22.58], [-7.353, 7.855, 22.58]]}, "notes_on_the_results": {"warnings": ["The ceramic's top, from which the height is taken, is at its highest F, and 0.41 Å above the bare face's. Of the atoms in its outer 1 Å, 2 of 4 F have risen by 0.30 to 0.41 Å and 1 of 4 F has sunk by 0.51 Å. The rest have kept their heights within 0.1 Å."]}, "run_times": ["search of a film's placings with PET-MAD (54 atoms): 54 s on 16 vCPUs (AMD EPYC).", "r²SCAN+rVV10 relaxation of a slab, 5 runs (24 to 54 atoms): 27 to 1,104 s each on 16 vCPUs (AMD EPYC, Intel Xeon).", "r²SCAN+rVV10 levels of a slab (54 atoms): 86 s on 16 vCPUs (AMD EPYC)."]}